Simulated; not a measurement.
{"formula": "RuB2", "space_group": "Pmmn", "property": "surface energy and work function", "of": {"face": "(0 0 1)", "termination": "Ru, with 2 B at 0.84 Å beneath it as cut"}, "method": {"name": "r²SCAN on a slab", "program": "dft", "known_error": "In our r²SCAN tests, work functions were 0.2 eV too low on average and up to 0.7 (37 faces of 16 crystals), and five elements' mean surface energies within 21% of measurement; compounds' are untested."}, "notes": ["The surface stress is rough: in our test on one face of a metal, it went from 0.8 to 1.9 N/m with the mesh and the thickness.", "The cut breaks 30.0 Ru–B (2.27 Å) and 30.0 Ru–Ru (3.00 Å) bonds per nm², for the two new faces together.", "The slab is bare and stoichiometric. A learned potential (PET-OMat) chose its cut and starting positions, from which r²SCAN relaxed it. A reconstruction may have been missed, and no other thickness was tried."], "caution": "The crystal's structure or ground state is in some doubt; see the notes after the results.", "structure": {"origin_choice": 2, "cell": {"a": 2.867, "b": 4.644, "c": 4.038}, "sites": [["Ru", "2a", 0.25, 0.25, 0.1532], ["B", "4e", 0.25, 0.054, 0.6374]], "relaxed_in": "r²SCAN", "starting_structure": "a measured one from the Crystallography Open Database", "slab": {"atoms": 24, "thickness_A": 16.2, "surface_cell": {"a": 2.87, "b": 4.64, "gamma": 90.0}}}, "values": {"surface_energy_J_per_m2": 2.9, "work_function_eV": 3.52, "tensile_surface_stress_averaged_over_directions_N_per_m": 1.8, "outer_atoms_move_out_from_slab_middle_A": {"Ru": -0.11}}, "ground_state": {"method": "r²SCAN", "program": "dft", "energy_above_hull_meV_per_atom": 0, "magnetic_order": "none"}, "notes_on_the_results": {"notes": ["The remaining notes are on the crystal's structure and ground state.", "Learned potentials relaxed some other structures of this formula and put them higher, and DFT didn't calculate them, so one may still be lower."]}, "run_times": {"this_property": ["The learned potential PET-OMat, first guess at the structure, which DFT may not use (6 atoms): 11 s on 4 vCPUs (AMD EPYC).", "The learned potential PET-OMat, screening and relaxations of candidate slabs, 3 runs (at most 112 atoms): from 40 s (1 face) to 2.9 min (12 faces) on 16 vCPUs (AMD EPYC), summing to 4.3 min.", "r²SCAN relaxation in a fixed cell, 4 runs (cell with vacuum): from 61 s (24 atoms, 104 k-points, 4 steps) to 3.8 min (36 atoms, 64 k-points, 6 steps) on 16 vCPUs (AMD EPYC), summing to 7.8 min.", "r²SCAN single point, 6 runs: from 9 s (6 atoms, 3,876 k-points) to 63 s (36 atoms, 121 k-points, cell with vacuum) on 16 vCPUs (AMD EPYC), summing to 3.0 min.", "r²SCAN single point, 2 runs (6 atoms): 21 s (3,724 k-points) and 35 s (3,780 k-points) on 4 vCPUs (Intel Xeon).", "Together these used 4.1 vCPU-hours.", "These runs were for 4 cuts of its faces together."]}}